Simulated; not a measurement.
{"formula": "CsMgPO4·6H2O", "space_group": "P6_3mc", "property": "orbital make-up of the electronic states", "method": {"name": "r²SCAN+rVV10, with Löwdin's projections of the states", "program": "our DFT code", "known_error": "In our tests on 61 crystals, our DFT code and VASP agreed within 0.05 eV on a centre and 1 point on a share nine times in ten, but another choice of orbitals often changes a share by 10 to 60% of itself, and typically moves a centre by 0.1 eV, or by 0.3 for an early metal's d and 0.7 for a metal's p."}, "notes": ["Our DFT code projects the states on free atoms' orbitals, made orthogonal by Löwdin's method, and our own script averages over energy, so counts and shares are approximate.", "A shell's centre is the mean energy of the middle 80% of its filled states, over all its element's atoms, and its marks are the means around their 10% and 90% points. Its count includes its share of the bonds, so a formally empty shell has one too.", "What a shell has below the lowest energy that is counted, as in the 2s bands of N, O and F, is left out, so its count can be short.", "Energies are from the valence-band top, and states are counted down to −12 eV, or −17 for Cs 5p. A shell may have gaps between its marks, so its centre is a mean and needn't be a level. Weight in a distant band can pull a mark far out, and the centre too.", "The shares of the highest filled and the lowest empty state are means over any states that are degenerate with them. Those within 0.3 eV can differ, since a flatter band nearby can outweigh that state.", "The empty d shell of Cs isn't projected on, so the other atoms' shares take in part of that weight.", "These states are calculated without spin–orbit coupling, which would split Cs 5p.", "The remaining notes are on the crystal's structure and ground state.", "The gap in r²SCAN+rVV10 is typically 20 to 30% too narrow, by our tests."], "caution": "Some of these results are doubtful; see the notes after them.", "values": {"filled_shells": {"Cs 5p": {"electrons_per_atom": 6.0, "centre_eV": -6.12, "lower_mark_eV": -6.2, "upper_mark_eV": -5.9}, "H 1s": {"electrons_per_atom": 0.4, "centre_eV": -6.62, "lower_mark_eV": -7.6, "upper_mark_eV": -4.1}, "P 3p": {"electrons_per_atom": 1.1, "centre_eV": -4.29, "lower_mark_eV": -6.6, "upper_mark_eV": -2.6}, "O 2p": {"electrons_per_atom": 5.1, "centre_eV": -2.93, "lower_mark_eV": -7.0, "upper_mark_eV": -0.5}}, "shares_within_0.3_eV_of_the_valence_band_top_percent": {"O 2p": 98, "H 1s": 1, "the rest": 1}, "shares_within_0.3_eV_of_the_conduction_band_bottom_percent": {"H 1s": 19, "O 2p": 2, "the rest": 79}, "shares_of_the_highest_filled_state_percent": {"O 2p": 99, "the rest": 1}, "shares_of_the_lowest_empty_state_percent": {"H 1s": 17, "O 2p": 1, "the rest": 82}}, "structure": {"cell": {"a": 6.8, "c": 12.026}, "sites": [["Cs", "2b", "1/3", "2/3", -0.0049], ["Mg", "2b", "1/3", "2/3", 0.3807], ["H", "6c", 0.116, 0.884, 0.4264], ["H", "6c", 0.1626, 0.8374, 0.5516], ["H", "12d", 0.0195, 0.393, 0.7439], ["P", "2a", 0, 0, 0.2219], ["O", "2a", 0, 0, 0.3503], ["O", "6c", 0.124, 0.876, 0.6805], ["O", "6c", 0.186, 0.814, 0.4722], ["O", "6c", 0.4801, 0.5199, 0.2838]], "relaxed_in": "r²SCAN+rVV10", "starting_structure": "a measured one from the Crystallography Open Database"}, "ground_state": {"method": "r²SCAN+rVV10", "program": "our DFT code", "energy_above_hull_meV_per_atom": 0, "magnetic_order": "none"}, "notes_on_the_results": {"notes": ["The highest energy at which Cs 5p holds most of the states is −6.04 eV, with no empty range between that and the next filled states.", "The rest of the states lies in shells that aren't named, such as most elements' outer s, or in no orbital, as between the atoms. At the conduction-band bottom it is so large that the named shells are a poor description. Most metals' empty p shells aren't projected on, so their neighbours' counts and shares take in part of that weight."]}, "run_times": {"this_property": ["Our DFT code, r²SCAN+rVV10 single point with density of states (50 atoms, 75 k-points, 500-point k-mesh for the density of states): 54 s on 16 vCPUs (AMD EPYC)."]}}